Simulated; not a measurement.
{"formula": "La2SbN", "space_group": "Pnma", "property": "band gap", "method": {"name": "HSE06, without phonons or spin–orbit coupling, but for the values that name the coupling", "program": "dft", "known_error": "In our tests on 27 semiconductors to which it gave under 1 eV, HSE06 missed the measured gap by 0.2 eV on average."}, "notes": ["The change that spin–orbit coupling makes to the gap is from HSE06 made self-consistent with it.", "In our tests on 16 gaps under 4 eV, HSE06 with the coupling was 0.2 eV narrower than measured on average, and it can be 1 eV narrower in an ionic crystal."], "caution": "The crystal's structure or ground state is in some doubt; see the notes after the results.", "values": {"band_gap_eV": 0.57, "gap_type": "direct", "valence_top_at": "Γ", "conduction_bottom_at": "Γ", "least_direct_gap_eV": 0.57, "band_gap_with_spin_orbit_eV": 0.5, "least_direct_gap_with_spin_orbit_eV": 0.5}, "structure": {"cell": {"a": 7.602, "b": 4.402, "c": 13.118}, "sites": [["La", "4c", 0.0946, 0.25, 0.2372], ["La", "4c", 0.1808, 0.25, 0.9614], ["Sb", "4c", 0.126, 0.25, 0.6384], ["N", "4c", 0.4468, 0.25, 0.4099]], "relaxed_in": "r²SCAN+rVV10", "starting_structure": "a calculated one from the Alexandria database"}, "ground_state": {"method": "r²SCAN+rVV10", "program": "dft", "energy_above_hull_meV_per_atom": 53, "band_gap_eV": 0.43, "band_gap_with_spin_orbit_eV": 0.37, "magnetic_order": "none"}, "notes_on_the_results": {"notes": ["The remaining notes are on the crystal's structure and ground state.", "The crystal lies 53 meV per atom above another structure of this formula, one built by analogy with a form of La₂BiN, in space group P4/nmm."]}, "run_times": {"this_property": ["HSE06 single point with band energies (16 atoms, 32 k-points, bands at 3 k-points): 36 s on 32 vCPUs (AMD EPYC).", "HSE06 single point (16 atoms, 18 k-points): 19 s on 16 vCPUs (AMD EPYC).", "HSE06+SOC single point (16 atoms, 18 k-points): 2.2 min on 16 vCPUs (AMD EPYC).", "Together these used 60 vCPU-minutes."]}}